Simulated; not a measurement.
{"material": "amorphous Si₀.₉Sr₀.₁O₁.₉ on GaN", "family": "amorphous insulators on GaN and silicon carbide", "design": {"channel": "GaN", "host": "Si", "guest": "Sr", "share": 0.1, "nitrogen": 0}, "what": "one cell of amorphous Si₀.₉Sr₀.₁O₁.₉", "formula": "Sr4O76Si36", "method": "Quenched from the melt with the learned potential PET-MAD, which also gave the vibrations, and relaxed with its cell in r²SCAN (our DFT code). The gap with vibrations is from one snapshot, so its difference from the gap at rest is noisy. A gap is at Γ. It passes over one filled level for every 20 anions, and up to as many empty ones that are spread over fewer than ten atoms. The optical permittivity is from r²SCAN in VASP.", "check_against_measurements": {"summary": "Barriers for holes were compared with 18 photoemission values from three groups, mostly of simple oxides on GaN. A change of insulator within one group's values was 0.63 eV off, against 1.03 eV for predicting no change, but among the metal oxides alone it was hardly better than predicting no change. Barriers for electrons failed the same check (1.6 eV off, no better than no change), and oxynitrides, the interface's own dipole and the other properties are unchecked.", "properties": {"barrier for holes": {"bar": "missed, with an error in a change of 0.63 eV, where 0.5 was allowed and predicting no change gives 1.03", "least_change_taken_as_resolved": "0.65 eV"}}, "failed": {"barrier for electrons": "an error in a change of 1.63 eV, against a bar of 0.50 and 1.60 for predicting no change"}}, "known_limit": "Against 12 measured cases on GaN and SiC, ten of this method's conduction edges were within about 0.8 eV, as often high as low. MgO's was about 3 eV too low, and that of an oxide of Al and Ti 1.5 eV too high. So a change in the barrier for electrons between insulators was no better than predicting none.", "caveats": ["By our own rule, a cell is partly crystallised if its cations' strongest Bragg peak is over half a perfect crystal's. Glassy ones have 0.15 to 0.4 of it, and some lie between.", "The hybrid's gaps of these glasses can miss those of real films by about 2 eV either way. Silica's is 9.9 eV against a measured 8.9 (Afanas'ev and Stesmans, 2000), and MgO's barriers on GaN are 2.3 eV for holes and 0.1 for electrons, against a measured 1.2 and 2.8 (Supardan and colleagues, 2019)."], "quench_ps": 13.8, "partly_crystallised": false, "density_g_cm3": 2.476, "optical_permittivity_zz": 2.21, "gap_ev": {"r2scan": 4.928, "hse06": 5.991, "dielectric_dependent_pbe0": 8.766, "dielectric_dependent_pbe0_with_vibrations": 8.698}, "cations": {"Si": {"anions_around": 4.0, "median_bond_angstrom": 1.624}, "Sr": {"anions_around": 6.25, "median_bond_angstrom": 2.659}}, "largest_force_left_ev_angstrom": 0.045, "structure_from_learned_potential": {"lattice_angstrom": [[12.024, 0.0, 0.0], [0.0, 12.024, 0.0], [0.0, 0.0, 12.024]], "sites_fractional": [["O", 0.9648, 0.1412, 0.7441], ["Si", 0.7177, 0.8711, 0.4009], ["O", 0.673, 0.1906, 0.7915], ["O", 0.9817, 0.3512, 0.636], ["Si", 0.0578, 0.4227, 0.5561], ["O", 0.7887, 0.7143, 0.0319], ["Sr", 0.3498, 0.3464, 0.0236], ["O", 0.64, 0.7618, 0.7402], ["Si", 0.4092, 0.6519, 0.9017], ["O", 0.4865, 0.6142, 0.517], ["O", 0.9858, 0.2561, 0.9325], ["Si", 0.7874, 0.5954, 0.967], ["O", 0.0979, 0.1225, 0.3155], ["Si", 0.8187, 0.0134, 0.2064], ["O", 0.9895, 0.4276, 0.4366], ["O", 0.7845, 0.9194, 0.1164], ["Si", 0.8948, 0.8509, 0.5673], ["Si", 0.419, 0.1208, 0.6109], ["O", 0.3136, 0.2886, 0.377], ["Sr", 0.4844, 0.3253, 0.2934], ["O", 0.2157, 0.1595, 0.8997], ["O", 0.4521, 0.1846, 0.1336], ["O", 0.6153, 0.7816, 0.1509], ["O", 0.9486, 0.6368, 0.4582], ["O", 0.5329, 0.3885, 0.0038], ["Si", 0.9129, 0.0862, 0.6286], ["O", 0.3443, 0.5562, 0.976], ["O", 0.1862, 0.1579, 0.5134], ["Si", 0.0893, 0.8353, 0.4153], ["O", 0.9524, 0.0339, 0.1889], ["O", 0.6311, 0.5492, 0.6633], ["Si", 0.9665, 0.5409, 0.3662], ["O", 0.307, 0.6485, 0.8083], ["O", 0.1311, 0.7438, 0.5071], ["O", 0.0736, 0.2237, 0.1267], ["O", 0.2351, 0.6463, 0.1717], ["O", 0.85, 0.5478, 0.3008], ["Si", 0.7399, 0.6178, 0.3408], ["Si", 0.5603, 0.68, 0.2164], ["O", 0.2365, 0.4213, 0.8426], ["O", 0.3425, 0.6144, 0.3518], ["Si", 0.4751, 0.9107, 0.497], ["Si", 0.0316, 0.5603, 0.0127], ["O", 0.6233, 0.1167, 0.9971], ["Si", 0.9927, 0.3096, 0.0617], ["Si", 0.1015, 0.0826, 0.4439], ["Sr", 0.1384, 0.2847, 0.7482], ["O", 0.6415, 0.8572, 0.9595], ["O", 0.9147, 0.5596, 0.9505], ["O", 0.6498, 0.5829, 0.2463], ["O", 0.3496, 0.0793, 0.7232], ["Si", 0.9491, 0.1345, 0.8807], ["O", 0.7353, 0.3053, 0.9607], ["O", 0.7052, 0.5812, 0.4653], ["Si", 0.6696, 0.1078, 0.6874], ["Si", 0.3268, 0.0807, 0.855], ["O", 0.6768, 0.979, 0.7224], ["O", 0.126, 0.5935, 0.9246], ["O", 0.9614, 0.864, 0.4499], ["O", 0.7664, 0.8543, 0.5275], ["Si", 0.657, 0.3863, 0.04], ["Si", 0.0319, 0.6673, 0.5598], ["O", 0.0515, 0.4307, 0.0542], ["Si", 0.4943, 0.1072, 0.0373], ["Si", 0.7105, 0.1812, 0.9206], ["O", 0.3476, 0.4467, 0.2002], ["O", 0.1833, 0.3684, 0.5486], ["O", 0.9118, 0.9546, 0.6516], ["O", 0.4515, 0.6325, 0.1585], ["O", 0.077, 0.5638, 0.2964], ["O", 0.4949, 0.9176, 0.8276], ["O", 0.5229, 0.6109, 0.8457], ["O", 0.41, 0.0304, 0.509], ["Si", 0.342, 0.5761, 0.2181], ["Si", 0.1618, 0.0473, 0.9683], ["O", 0.4316, 0.767, 0.9673], ["O", 0.0989, 0.7836, 0.2898], ["O", 0.3618, 0.2404, 0.5877], ["O", 0.1568, 0.0365, 0.1028], ["O", 0.6705, 0.3328, 0.1673], ["Si", 0.2645, 0.2695, 0.4937], ["O", 0.7806, 0.9672, 0.3285], ["Si", 0.5833, 0.8817, 0.7305], ["Si", 0.4298, 0.689, 0.4205], ["O", 0.5093, 0.8799, 0.6213], ["Si", 0.78, 0.2655, 0.2139], ["O", 0.0302, 0.6544, 0.1107], ["Si", 0.6318, 0.6305, 0.77], ["O", 0.7623, 0.1326, 0.1837], ["O", 0.1475, 0.9552, 0.4356], ["O", 0.9492, 0.7453, 0.6345], ["O", 0.7203, 0.5061, 0.0388], ["Si", 0.1122, 0.6679, 0.2173], ["O", 0.5534, 0.1354, 0.6259], ["O", 0.749, 0.7538, 0.3389], ["Si", 0.0683, 0.1024, 0.1863], ["O", 0.2618, 0.9718, 0.911], ["O", 0.7844, 0.1357, 0.6131], ["O", 0.74, 0.6028, 0.8423], ["O", 0.8814, 0.3119, 0.1336], ["Sr", 0.7881, 0.3439, 0.5186], ["O", 0.3887, 0.8122, 0.4615], ["O", 0.5268, 0.7269, 0.3365], ["Si", 0.2432, 0.5477, 0.8783], ["O", 0.4718, 0.9718, 0.0455], ["O", 0.0781, 0.5503, 0.6056], ["Si", 0.7129, 0.8184, 0.0664], ["O", 0.4265, 0.1398, 0.9199], ["O", 0.9843, 0.1039, 0.5149], ["O", 0.5895, 0.9153, 0.4217], ["Si", 0.5942, 0.532, 0.533], ["O", 0.5862, 0.4065, 0.4941], ["O", 0.7952, 0.2813, 0.3422], ["Si", 0.5075, 0.8775, 0.9568], ["O", 0.8251, 0.107, 0.918], ["O", 0.035, 0.0389, 0.9232]]}, "structure_after_r2scan": {"lattice_angstrom": [[12.043, 0.155, 0.406], [0.155, 11.9, -0.323], [0.406, -0.323, 12.087]], "sites_fractional": [["O", 0.9688, 0.1446, 0.7427], ["Si", 0.7198, 0.8747, 0.397], ["O", 0.6609, 0.1917, 0.8035], ["O", 0.9712, 0.352, 0.6393], ["Si", 0.0477, 0.422, 0.5591], ["O", 0.7898, 0.7163, 0.0223], ["Sr", 0.3527, 0.3449, 0.0307], ["O", 0.6478, 0.7636, 0.7344], ["Si", 0.4169, 0.6468, 0.9031], ["O", 0.4807, 0.6186, 0.5249], ["O", 0.9847, 0.2471, 0.9374], ["Si", 0.7931, 0.5942, 0.9553], ["O", 0.0966, 0.1149, 0.3119], ["Si", 0.813, 0.0195, 0.2035], ["O", 0.9884, 0.4224, 0.4385], ["O", 0.7788, 0.9259, 0.1104], ["Si", 0.8825, 0.8584, 0.5667], ["Si", 0.4222, 0.1324, 0.6147], ["O", 0.3188, 0.2841, 0.3805], ["Sr", 0.4889, 0.3249, 0.298], ["O", 0.2128, 0.1602, 0.9054], ["O", 0.4466, 0.1906, 0.1403], ["O", 0.6168, 0.7865, 0.1588], ["O", 0.9456, 0.6352, 0.455], ["O", 0.5369, 0.3829, 0.0035], ["Si", 0.9114, 0.0946, 0.6304], ["O", 0.3512, 0.5512, 0.9743], ["O", 0.1858, 0.156, 0.5076], ["Si", 0.0864, 0.832, 0.4172], ["O", 0.9467, 0.038, 0.1864], ["O", 0.6397, 0.5513, 0.6549], ["Si", 0.9689, 0.5315, 0.3649], ["O", 0.3236, 0.6372, 0.808], ["O", 0.1207, 0.7435, 0.5092], ["O", 0.069, 0.2236, 0.1321], ["O", 0.2434, 0.6392, 0.1748], ["O", 0.8587, 0.5398, 0.2971], ["Si", 0.746, 0.6166, 0.3328], ["Si", 0.5685, 0.679, 0.218], ["O", 0.2544, 0.4096, 0.8378], ["O", 0.3429, 0.6205, 0.3578], ["Si", 0.4768, 0.9118, 0.5013], ["Si", 0.0362, 0.5539, 0.0097], ["O", 0.6209, 0.1095, 0.0007], ["Si", 0.9934, 0.3067, 0.0643], ["Si", 0.1025, 0.0811, 0.4395], ["Sr", 0.1331, 0.2899, 0.7514], ["O", 0.6356, 0.8517, 0.9632], ["O", 0.9223, 0.5536, 0.9486], ["O", 0.6661, 0.5856, 0.2332], ["O", 0.3596, 0.0894, 0.7287], ["Si", 0.9495, 0.1274, 0.8773], ["O", 0.7428, 0.2959, 0.9674], ["O", 0.6982, 0.5836, 0.454], ["Si", 0.6642, 0.1157, 0.6908], ["Si", 0.33, 0.0835, 0.8588], ["O", 0.6687, 0.9851, 0.7176], ["O", 0.1347, 0.5847, 0.9213], ["O", 0.9571, 0.8672, 0.4508], ["O", 0.7585, 0.8666, 0.5241], ["Si", 0.6583, 0.3882, 0.039], ["Si", 0.0182, 0.6693, 0.559], ["O", 0.0564, 0.4243, 0.0483], ["Si", 0.4894, 0.107, 0.042], ["Si", 0.7083, 0.1739, 0.9237], ["O", 0.3582, 0.4454, 0.2074], ["O", 0.1758, 0.3697, 0.5523], ["O", 0.9013, 0.9636, 0.6525], ["O", 0.4613, 0.6313, 0.1634], ["O", 0.0818, 0.55, 0.2914], ["O", 0.4945, 0.9129, 0.8327], ["O", 0.5392, 0.6123, 0.8499], ["O", 0.4165, 0.0362, 0.5152], ["Si", 0.3501, 0.5769, 0.2242], ["Si", 0.1589, 0.0426, 0.9605], ["O", 0.4263, 0.7656, 0.9726], ["O", 0.0976, 0.7744, 0.2924], ["O", 0.3515, 0.2451, 0.5931], ["O", 0.1503, 0.0302, 0.0933], ["O", 0.6681, 0.3465, 0.168], ["Si", 0.2627, 0.268, 0.4959], ["O", 0.778, 0.972, 0.3248], ["Si", 0.5831, 0.8823, 0.7271], ["Si", 0.4293, 0.6899, 0.4287], ["O", 0.5114, 0.8794, 0.6216], ["Si", 0.7736, 0.2768, 0.2143], ["O", 0.037, 0.6466, 0.1137], ["Si", 0.6456, 0.6325, 0.7657], ["O", 0.7568, 0.1409, 0.1846], ["O", 0.1474, 0.9507, 0.4323], ["O", 0.9273, 0.7513, 0.6321], ["O", 0.7176, 0.5082, 0.0211], ["Si", 0.1158, 0.6562, 0.2177], ["O", 0.5555, 0.1512, 0.6271], ["O", 0.7591, 0.7535, 0.335], ["Si", 0.0639, 0.1006, 0.1851], ["O", 0.2664, 0.9694, 0.9003], ["O", 0.7832, 0.1468, 0.6208], ["O", 0.7558, 0.6033, 0.8292], ["O", 0.8788, 0.3211, 0.1364], ["Sr", 0.7796, 0.3462, 0.5246], ["O", 0.3872, 0.8174, 0.4697], ["O", 0.5334, 0.7167, 0.3449], ["Si", 0.2578, 0.5381, 0.876], ["O", 0.462, 0.9732, 0.0509], ["O", 0.0599, 0.5538, 0.6074], ["Si", 0.7093, 0.8216, 0.0649], ["O", 0.4246, 0.1389, 0.9286], ["O", 0.9831, 0.1072, 0.5141], ["O", 0.5888, 0.9143, 0.4179], ["Si", 0.5913, 0.5365, 0.5301], ["O", 0.5812, 0.4083, 0.4931], ["O", 0.7821, 0.2956, 0.3423], ["Si", 0.5025, 0.8745, 0.9597], ["O", 0.8235, 0.0962, 0.9075], ["O", 0.0371, 0.0312, 0.9119]]}, "run_times": ["r²SCAN and HSE06 on the channel's crystal in our DFT code (4 atoms): 11 s on 16 vCPUs (Intel Xeon).", "melt, quench and vibrations of the glass with PET-MAD, 6 runs (116 atoms): 1,965 to 3,151 s each on 4 vCPUs (AMD EPYC).", "r²SCAN relaxation of the glass in our DFT code, 6 runs (116 atoms): 172 to 852 s each on 16 vCPUs (AMD EPYC, Intel Xeon).", "levels of the glass in our DFT code, once with HSE06 and twice with dielectric-dependent PBE0, 6 runs (116 atoms): 213 to 547 s each on 16 vCPUs (AMD EPYC, Intel Xeon).", "melt and quench of the insulator on the channel with PET-MAD, 10 runs (296 atoms): 1,206 to 2,821 s each on 16 vCPUs (AMD EPYC).", "r²SCAN relaxation of the stack in our DFT code, 10 runs (386 atoms): 437 to 824 s each on 16 vCPUs (AMD EPYC, Intel Xeon)."]}